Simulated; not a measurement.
{"formula": "TiW", "space_group": "Amm2", "property": "pair of antisites", "of": {"defect": "Ti and W on each other's sites", "charge": 0}, "method": {"name": "r²SCAN supercell, relaxed in a fixed cell", "program": "dft", "known_error": "It wasn't checked against measurement; in our tests larger cells changed it by up to 0.52 eV, and may change it by more where the two atoms aren't neighbours or leave their sites."}, "notes": ["Two nearby atoms of unlike elements, from among Ti and W, were exchanged in a supercell of 64 atoms that repeats every 11.0 Å, and all atoms were relaxed in the fixed cell.", "An element's sites are numbered in the order in which the structure lists them.", "The values leave out spin–orbit coupling."], "structure": {"cell": {"a": 4.477, "b": 6.385, "c": 8.997}, "sites": [["Ti", "2a", 0, 0, 0], ["Ti", "2b", 0.5, 0, 0.2334], ["Ti", "4d", 0, 0.2336, 0.7402], ["W", "2a", 0, 0, 0.4856], ["W", "2b", 0.5, 0, 0.7443], ["W", "4e", 0.5, 0.2465, 0.4894]], "relaxed_in": "r²SCAN", "starting_structure": "a calculated one from the Open Quantum Materials Database"}, "values": {"energy_to_exchange_two_nearby_atoms_eV": 0.07}, "ground_state": {"method": "r²SCAN", "program": "dft", "energy_above_hull_meV_per_atom": 45, "magnetic_order": "none"}, "notes_on_the_results": {"notes": ["The cheapest pair is Ti3–W3 (3.17 Å), whose exchange takes 0.07 eV.", "The mean distance to the atoms that were nearest to each site goes from 2.78 to 2.77 Å with W on Ti3's site (5 Ti and 4 W, which end at 2.67 to 3.09 Å) and from 2.75 to 2.79 Å with Ti on W3's site (4 Ti and 4 W).", "A learned potential (PET-OMat) gave DFT its first guesses, and found no other low minimum by pushing the atoms around this pair, leaving aside any in which it goes back. Also relaxed: Ti1–W3 (2.76 Å), 0.02 eV higher; Ti3–W1 (2.73 Å), 0.04 eV higher; Ti1–W1 (3.20 Å), 0.05 eV higher; Ti2–W3 (2.79 Å), 0.09 eV higher; Ti2–W3 (2.73 Å), 0.10 eV higher; Ti3–W1 (2.79 Å), 0.12 eV higher; Ti1–W2 (3.21 Å), 0.14 eV higher; Ti3–W2 (2.69 Å), 0.16 eV higher; Ti2–W2 (3.19 Å), 0.20 eV higher; Ti2–W1 (3.19 Å), 0.20 eV higher. Part of that comparison is only on the relaxation's coarser k-points."]}, "run_times": {"this_property": ["The learned potential PET-OMat, relaxations of a supercell with an antisite pair (64 atoms, 11 defect positions): 24 s on 16 vCPUs (Intel Xeon).", "r²SCAN relaxation in a fixed cell, 12 runs (64 atoms, 3×3×3 k-mesh): from 57 s to 3.8 min (both of those: 4 steps) on 16 vCPUs, summing to 25 min.", "r²SCAN single point, 31 runs: from 27 s (8 atoms, 1,536 k-points) to 13 min (64 atoms, 3×3×3 k-mesh, spin-polarised) on 16 vCPUs, summing to 2.4 h.", "r²SCAN single point (8 atoms, 216 k-points): 22 s on 4 vCPUs (Intel Xeon).", "Together these used 45 vCPU-hours.", "Its runs, timed or not, include those on the perfect crystal."]}}